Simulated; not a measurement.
{"title": "Y dissolved in TiN", "series": ["Guests in TiN, on the Ti site", "Y in conducting nitrides, on a metal's site"], "method": "Plane-wave PAW DFT in our DFT code, in a neutral periodic cell of the ideal crystal, of fixed size, at 0 K, with no zero-point energy or spin–orbit coupling. The learned potential PET-OMat-S 1.0 proposed starting structures, and gives none of the values. r²SCAN relaxed them with quicker settings: a 2×2×2 k-mesh, a smearing of 0.2 eV, coarser grids, larger cores for a host's late metals, and plane waves that fade out around 390 eV. r²SCAN's energies are single points at those structures, on a 6×6×6 mesh (interpolated from a coarser one) with that cutoff at 510 eV and a search for lower electronic and magnetic states, and are extrapolated from a smearing of 0.1 eV to none. PBEsol, RPBE and optB86b-vdW gave single points on the coarse mesh, with spin only where r²SCAN has moments and with those structures stretched to each one's own lattice, and take r²SCAN's correction for the mesh.", "definitions": "A solution energy is that of putting one guest atom in the crystal, and is positive where that costs energy. The guest comes from hexagonal close-packed Y. A removed host atom goes to a reservoir at either of two limits. Each is where the host meets that pure element (hexagonal close-packed Ti; N₂ gas) or, if that comes first, where the other element's vacancies cost nothing. Each method has its own limits, which are named as in r²SCAN. These are outer bounds, which ignore antisites, the host's other compounds and any that the guest would form. A relaxation volume is by how much the defect would swell a free crystal, from the cell's pressure. The strain energy is roughly what that swelling would take off the solution energy, and hasn't been taken off. A route's highest saddle includes the making of any vacancy, and so is its activation energy in equilibrium, along its easiest direction. Routes and sites that aren't listed aren't compared, and may be lower.", "known_errors": "These solution energies haven't been checked against measurements. In compounds, activation energies were on average 51% off the measured ones, and 9 of 10 were too high. That misses our mark for the values. In tests, a final mesh 1.6 times as dense moved 9 solution energies by 0.03 eV on average (0.9% of their size, and 0.06 eV at most). Cells of twice the size moved 15 solution energies by 0.05 eV on average (1.4% of their size, and 0.19 eV at most). VASP in our DFT code's place moved 9 solution energies by 0.01 eV on average (0.3% of their size, and 0.03 eV at most).", "host": {"name": "TiN", "structure": "rock salt", "space_group": "Fm-3m (225)", "r²SCAN lattice constants, Å": [4.232, 4.232, 4.232], "r²SCAN bulk modulus, GPa": 296, "supercell": "128 sites, at least 11.97 Å from their images", "formation energy, eV per atom": {"r²SCAN": -1.95, "PBEsol": -1.93, "RPBE": -1.52, "optB86b-vdW": -1.94}, "r²SCAN mean Bader charges, e": {"Ti": 1.83, "N": -1.83}, "r²SCAN chemical potentials, in eV from the pure elements'": {"Ti-rich (where N vacancies cost nothing)": {"Ti": -0.89, "N": -3.01}, "N-rich (where Ti vacancies cost nothing)": {"Ti": -3.11, "N": -0.8}}}, "sites": {"on the Ti site": {"solution energy, eV": {"against pure Ti": {"r²SCAN": 1.57, "PBEsol": 1.67, "RPBE": 1.42, "optB86b-vdW": 1.52}, "Ti-rich (where N vacancies cost nothing)": {"r²SCAN": 0.68, "PBEsol": 0.58, "RPBE": 0.43, "optB86b-vdW": 0.57}, "N-rich (where Ti vacancies cost nothing)": {"r²SCAN": -1.54, "PBEsol": -1.96, "RPBE": -1.33, "optB86b-vdW": -1.94}}, "agreement": "r²SCAN, PBEsol, RPBE and optB86b-vdW put its value against pure Ti from 1.42 to 1.67 eV, a spread of 16% of r²SCAN's value.", "in r²SCAN": {"guest's nearest atoms' distances, Å": {"N": [2.24, 2.24, 2.24, 2.24, 2.24, 2.24]}, "guest's Bader charge, e": 1.81, "guest's Bader volume, Å³": 10.8, "guest's moment, μB": 0.0, "relaxation volume, Å³": 9.5, "those distances in the perfect crystal, Å": {"N": [2.12, 2.12, 2.12, 2.12, 2.12, 2.12]}, "guest's distance from the site, Å": 0.0, "largest move of a host atom, Å": 0.12, "strain energy of the fixed cell, eV": 0.07, "atoms around the guest (x y z from it, Å)": "N 2.24 0.00 0.00; N 0.00 2.24 0.00; N 0.00 0.00 2.24; N 0.00 -2.24 0.00; N 0.00 0.00 -2.24; N -2.24 0.00 0.00; Ti 2.15 0.00 -2.15; Ti -2.15 0.00 2.15; Ti 0.00 2.15 -2.15; Ti 2.15 -2.15 0.00; Ti 0.00 -2.15 2.15; Ti -2.15 2.15 0.00; Ti 2.15 0.00 2.15; Ti 2.15 2.15 0.00; Ti 0.00 -2.15 -2.15; Ti 0.00 2.15 2.15; Ti -2.15 -2.15 0.00; Ti -2.15 0.00 -2.15"}}}, "compared": {"Ti-rich (where N vacancies cost nothing)": {"each route's highest saddle over the guest on its lowest site, eV": {"by Ti vacancies": {"r²SCAN": 5.76, "PBEsol": 6.23, "RPBE": 5.08, "optB86b-vdW": 6.08}}}, "N-rich (where Ti vacancies cost nothing)": {"each route's highest saddle over the guest on its lowest site, or in a pair with a vacancy where that lies lower, eV": {"by Ti vacancies": {"r²SCAN": 3.61, "PBEsol": 3.73, "RPBE": 3.37, "optB86b-vdW": 3.62}}, "such a pair's depth under the lowest site, with its vacancy paid for and with no clusters, eV": {"on Ti sites": {"r²SCAN": 0.06, "PBEsol": 0.04, "RPBE": 0.06, "optB86b-vdW": 0.05}}}}, "run_times": ["r²SCAN relaxation of the perfect supercell, in our DFT code (128 atoms): 56 s on 16 vCPUs (AMD EPYC).", "r²SCAN single points at the full cutoff, on the fine mesh with a search for lower electronic states, and on the coarse mesh, in our DFT code (128 atoms): 344 s on 32 vCPUs (AMD EPYC).", "single points in PBEsol, RPBE, optB86b-vdW, in our DFT code (128 atoms): 128 s on 8 vCPUs (AMD EPYC).", "relaxations of a reference crystal or molecule in each functional, in our DFT code, 8 runs (2 atoms): 6 to 18 s each on 8 vCPUs (AMD EPYC).", "a search for single sites' forms with the learned potential PET-OMat-S 1.0, which only proposes structures (128 atoms): 47 s on 4 vCPUs (AMD EPYC).", "r²SCAN relaxations of one site, in our DFT code (128 atoms): 120 s on 8 vCPUs (AMD EPYC 9755).", "r²SCAN single points at the full cutoff, on the fine mesh with a search for lower electronic states, and on the coarse mesh, in our DFT code (128 atoms): 36 s on one H100.", "single points in PBEsol, RPBE, optB86b-vdW, in our DFT code (128 atoms): 12 s on one H100."]}